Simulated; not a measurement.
{"formula": "NiSbF", "space_group": "Pmn2_1", "property": "altermagnetism and spin splitting", "method": {"name": "r²SCAN", "program": "The DFT code and BoltzTraP2 26.3.1", "known_error": "Its classing of a given order agreed with a second analysis for all 137 antiferromagnets in our tests, and r²SCAN overstated the largest splitting by 40% in the one metal that we set against photoemission (Yang et al., arXiv:2405.12575)."}, "notes": ["The remaining notes are on the crystal's structure and ground state.", "Without a U, r²SCAN can turn an insulating oxide or halide with moments into a metal.", "r²SCAN can give a metal moments that are too large, or that the real one lacks, and can choose the wrong order."], "caution": "The crystal's structure or ground state is in some doubt; see the notes after the results.", "values": {"is_altermagnet": true, "largest_spin_moment_within_a_sphere_μB": 1.09, "wave_type": "d", "mean_splitting_in_the_top_1_eV_of_filled_states_eV": 0.065, "mean_splitting_in_the_bottom_1_eV_of_empty_states_eV": 0.036, "largest_splitting_in_those_filled_states_eV": 0.339, "largest_spin_polarisation_of_a_current_percent": null, "is_clearly_below_other_sorts_of_order": true, "best_other_order_less_best_altermagnet_meV_per_magnetic_atom": 11}, "structure": {"cell": {"a": 3.547, "b": 6.05, "c": 4.73}, "sites": [["Ni", "2a", 0, 0.1865, 0], ["Sb", "2a", 0, 0.5724, 0.2392], ["F", "2a", 0, 0.946, 0.7081]], "relaxed_in": "r²SCAN", "starting_structure": "a calculated one from the Open Quantum Materials Database"}, "ground_state": {"method": "r²SCAN", "program": "dft", "energy_above_hull_meV_per_atom": 446, "magnetic_order": "antiferromagnetic"}, "notes_on_the_results": {"notes": ["In the calculated order, spins are parallel out to 3.55 Å, and opposed in all of the Ni–Ni pairs at 3.72 Å and in none at 4.73 Å. The real crystal's pattern can be another.", "It is an altermagnet, of d-wave type. No translation or inversion takes one spin's atoms to the other's, but a twofold screw rotation does. So the two spins' bands are split, with a sign that changes across two surfaces through Γ. Of the orders that were searched, the best that isn't an altermagnet lies 11 meV per Ni higher. That compares the best order of each sort on the structure and k-points of the search's rougher runs, and so leaves out what each gains by relaxing. An order that alternates from cell to cell is no altermagnet. For each of the 7 distinct ways to double the cell, the one that is most like this order was also run, with no atom moved from this order's own relaxed structure. The lowest of those, which alternates across the (001) planes, lies 35 meV per Ni higher. The energy that is given for the best other order counts the lowest of the doubled cells too.", "The splittings leave out spin–orbit coupling, and are between each band and the same band of the other spin at its k-point. A mean splitting is over a mesh of 1,009 k-points that is skewed to keep off the planes where symmetry allows no splitting. The largest splitting found in the top 1 eV of the filled states is 0.34 eV, between −1.17 and −0.83 eV from the Fermi level, at a point near k = (0.15, 0.25, 0.27). Bands are paired in order of energy, which understates a splitting where they cross. By BoltzTraP2, at 300 K and with one relaxation time for both spins, a current is polarised by 5% at most, which is less than the k-mesh resolves. Here k is in the reciprocal axes of the conventional cell.", "The remaining notes are on the crystal's structure and ground state.", "The crystal's relaxation moved far from the starting structure."]}, "run_times": {"this_property": ["r²SCAN single point with band energies (6 atoms, 840 k-points, bands at 504 k-points, spin-polarised): 24 s on 16 vCPUs (AMD EPYC).", "BoltzTraP2, band interpolation and Boltzmann transport for one spin (6 atoms, 3 bands, 1,901 irreducible k-points): 23 s on 16 vCPUs (Intel Xeon).", "r²SCAN single point, 2 runs (spin-polarised): 27 s (6 atoms, 384 k-points) and 42 s (12 atoms, 192 k-points) on 4 vCPUs.", "r²SCAN single point, 6 runs (12 atoms, 192 k-points, spin-polarised): 13 to 30 s each on 16 vCPUs, summing to 1.9 min.", "Together these used 48 vCPU-minutes."]}}